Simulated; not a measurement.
{"formula": "LuCo3", "space_group": "R-3m", "property": "relaxed structure and ground state", "method": {"name": "RPBE", "program": "dft", "in_general": "The crystal is relaxed with density functional theory in a plane-wave PAW code, using RPBE, a GGA functional, with spin. DFT starts from a learned potential's guess (PET-MAD or PET-OMat) where that lies near the starting structure, and from the starting structure too where the guess goes far. A few collinear magnetic orders are tried wherever a moment survives, and the relaxation keeps the starting symmetry unless such an order lowers it. All this is at 0 K, for perfectly ordered crystals, without zero-point energy, spin–orbit coupling, a Hubbard U or long-range dispersion forces."}, "structure": {"cell": {"a": 4.991, "c": 24.252}, "sites": [["Lu", "3a", 0, 0, 0], ["Lu", "6c", 0, 0, 0.1401], ["Co", "3b", 0, 0, 0.5], ["Co", "6c", 0, 0, 0.3352], ["Co", "18h", 0.1646, 0.8354, 0.2512]], "relaxed_in": "RPBE", "starting_structure": "a calculated one from the Materials Project", "before_relaxation": {"space_group": "R-3m", "cell": {"a": 4.92, "c": 24.166}, "sites": [["Lu", "3a", 0, 0, 0], ["Lu", "6c", 0, 0, 0.1397], ["Co", "3b", 0, 0, 0.5], ["Co", "6c", 0, 0, 0.3346], ["Co", "18h", 0.1652, 0.8348, 0.2514]]}}, "values": {"volume_Å3_per_atom": 14.53, "density_g_per_cm3": 10.05, "formation_energy_eV_per_atom": -0.201, "band_gap_eV": 0.0, "magnetic_order": "ferromagnetic", "net_spin_moment_μB_per_formula_unit": 3.79, "largest_atomic_spin_moment_μB": 1.59}, "notes_on_the_results": {"notes": ["Relaxed LuCo₃: space group R-3m, 12 atoms in the primitive cell, 14.53 Å³ per atom, 10.05 g/cm³", "Neighbours: Lu1 has 18 Co (6 at 2.88 and 12 at 3.19 Å) and 2 Lu at 3.40 Å. Lu2 has 12 Co (6 at 2.86, 3 at 2.95 and 3 at 3.05 Å) and 4 Lu (3 at 3.16 and 1 at 3.40 Å). Co1 has 6 Co at 2.52 Å and 6 Lu at 2.95 Å [icosahedron]. Co2 has 9 Co (3 at 2.43, 3 at 2.48 and 3 at 2.88 Å) and 3 Lu at 2.88 Å. Co3 has 7 Co at 2.43 to 2.53 Å and 5 Lu (2 at 2.86, 1 at 3.05 and 2 at 3.19 Å) [icosahedron].", "Formation energy: −0.201 eV per atom, from hcp Lu (space group P6_3/mmc) and ferromagnetic hcp Co (space group P6_3/mmc).", "Magnetism: ferromagnetic, with a net moment of 3.79 μB per formula unit (μ₀M = 0.760 T). The moments within atomic spheres, whose radii are about 0.4 of each atom's shortest bond and so grow with it, are Lu1 −0.15, Lu2 −0.18, Co1 1.40, Co2 1.59, Co3 1.44 μB.", "This is the lowest state found from 14 collinear starts. On the structure relaxed from parallel spins, rougher runs with fewer k-points give the states these energies in meV per Co, by the share of pairs that are opposed: parallel, 0; none of Co3–Co3 at 2.46 Å and all of Co2–Co3 at 2.48 Å, +57; 2/3 of Co3–Co3 at 2.46 Å and 2/3 of Co2–Co3 at 2.48 Å (0.9 to 1.4 μB on Co), +76. With each relaxed and with the full k-points, the best other state lies 53 meV per Co higher. The list leaves out the state without moments, which lies at +132.", "Band gap (RPBE): none, so it is a metal. The density of states at the Fermi level, averaged over about 0.1 eV, is 1.28 per eV per atom. Its spin polarisation is 74%, in favour of the minority spin."]}, "run_times": {"this_calculation": ["RPBE single point, 6 runs: from 14 s (12 atoms, 64 k-points, spin-polarised) to 2.0 min (12 atoms, 500 k-points, spin-polarised) on 4 vCPUs (Intel Xeon), summing to 4.4 min.", "RPBE single point, 3 runs (24 atoms, spin-polarised): from 18 s to 57 s (both of those: 256 k-points) on 16 vCPUs, summing to 1.8 min.", "RPBE relaxation, 4 runs (spin-polarised): from 20 s (24 atoms, 128 k-points, 5 steps) to 56 s (24 atoms, 120 k-points, 6 steps) on 16 vCPUs, summing to 2.4 min.", "RPBE single point, with its SCF unconverged, 8 runs (spin-polarised, light settings): from 5.4 min to 18 min (both of those: 12 atoms, 196 k-points) on 4 vCPUs (Intel Xeon), summing to 70 min.", "RPBE single point, 9 runs (spin-polarised, light settings): from 93 s (12 atoms, 196 k-points) to 7.5 min (24 atoms, 98 k-points) on 16 vCPUs, summing to 27 min.", "RPBE single point, 2 runs (spin-polarised, light settings): 70 s (12 atoms, 196 k-points) and 2.0 min (24 atoms, 98 k-points) on 4 vCPUs (Intel Xeon).", "RPBE single point with band energies (12 atoms, 500 k-points, bands at 150 k-points, spin-polarised): 22 s on 16 vCPUs (AMD EPYC).", "Together these used 13 vCPU-hours."]}}